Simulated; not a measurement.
{"formula": "CdAl4As4S", "space_group": "R3m", "property": "piezoelectric response", "method": {"name": "r²SCAN, from the Berry phases and stresses of strained cells, the Born charges and the vibrations at Γ, at 0 K", "program": "dft", "known_error": "In our tests of r²SCAN on three crystals like wurtzite, d₃₃ was 2 to 20% from the measured one, and a soft crystal's coefficients, or those whose electrons' and atoms' parts largely cancel, can be much further off."}, "notes": ["The coefficients are the independent ones of one domain, in Voigt's notation, with x along a and y in the plane of a and b. e is for a held strain, and d for a free crystal.", "The remaining notes are on the crystal's structure and ground state.", "The gap in r²SCAN is typically 20 to 30% too narrow, by our tests."], "caution": "Some of these results are doubtful; see the notes after them.", "values": {"largest_longitudinal_e_C_per_m2": 0.12, "largest_longitudinal_d_pC_per_N": 0.8, "largest_shear_d_pC_per_N": 1.0, "size_of_hydrostatic_d_pC_per_N": 0.7, "largest_longitudinal_g_mV_m_per_N": 9.2, "largest_thickness_coupling_k2_percent": 0.1, "largest_shear_thickness_coupling_k2_percent": 0.0, "largest_clamped_film_e31f_C_per_m2": 0.07, "largest_harvesting_figure_GPa": 0.1, "e_C_per_m2": {"e15": 0.03, "e22": 0.01, "e31": -0.02, "e33": -0.12}, "d_pC_per_N": {"d15": 1.0, "d22": 0.0, "d31": 0.0, "d33": -0.8}, "elastic_constants_GPa": {"C11": 131, "C12": 45.7, "C13": 39.0, "C33": 145, "C44": 32.0, "C14": -11.3}}, "structure": {"cell": {"a": 4.029, "c": 49.658}, "sites": [["Cd", "3a", 0, 0, 0], ["Al", "3a", 0, 0, 0.1995], ["Al", "3a", 0, 0, 0.4012], ["Al", "3a", 0, 0, 0.5988], ["Al", "3a", 0, 0, 0.8002], ["As", "3a", 0, 0, 0.1498], ["As", "3a", 0, 0, 0.549], ["As", "3a", 0, 0, 0.7505], ["As", "3a", 0, 0, 0.948], ["S", "3a", 0, 0, 0.3555]], "relaxed_in": "r²SCAN", "starting_structure": "a calculated one, made by putting other elements into a structure from the Materials Project or the Crystallography Open Database and relaxing it with the learned potential PET-OMat"}, "ground_state": {"method": "r²SCAN", "program": "dft", "energy_above_hull_meV_per_atom": 0, "magnetic_order": "none"}, "notes_on_the_results": {"notes": ["The longitudinal e is largest in size along c, at −0.12 C/m². Of that, +0.75 comes from the electrons with the atoms held, and −0.87 from the atoms' shifts.", "A plate's most nearly longitudinal thickness vibration has a coupling k² of up to 0.1%, with the plate's normal along c. Along it, the static permittivity with the cell held is 10.2, and the stiffness against stretching is 145 GPa. A shear thickness vibration's k² is under 0.1% in any cut.", "In a film that its substrate holds in the plane, the transverse coefficient e₃₁,f, which is the charge on its faces for a stretch in the plane, is up to 0.07 C/m² in size, with the film's normal along (x, y, z) = (0.00, −0.84, 0.54). The harvesting figure e₃₁,f²/ε is up to 0.1 GPa, with the normal along (x, y, z) = (0.00, −0.84, 0.54), where the film's relative permittivity is 10.1.", "In size, the largest longitudinal d is 0.8 pC/N, along c. The largest voltage coefficient g of a plate with electrodes on its faces, which is d over the free crystal's permittivity, both along its normal, is 9.2 mV m/N, along c. The largest shear coefficient of any cut is 1.0 pC/N in size, with the field along a, and the shear in a plane that contains the field. The hydrostatic coefficient, which is the polarisation that an equal pressure on all sides gives, is 0.7 pC/N in size. For a field along the polar axis, in whichever sense gives the larger result, the least of the three principal strain coefficients is 0.0 pC/N. That is no further from zero than its error of 0.8 pC/N, so its sign isn't settled.", "The electrons' and the atoms' parts largely cancel, so e and the figures that follow from it are rough."]}, "run_times": {"this_property": ["r²SCAN DFPT Γ-point phonons, permittivity and Born charges with their ground state (10 atoms, 100 k-points, 240-point k-mesh for the field's response in a reduced basis): 8.0 min on 16 vCPUs (AMD EPYC).", "r²SCAN single point with Berry-phase polarisation, 5 runs (10 atoms, 6×6×6 k-mesh): 51 to 94 s each on 4 vCPUs (Intel Xeon), summing to 6.9 min.", "Together these used 2.6 vCPU-hours."]}}